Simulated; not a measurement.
{"formula": "MnGa2Se4", "space_group": "I-4", "property": "refractive index and optical absorption", "method": {"name": "r²SCAN by independent particles, moved to HSE06's gap, without excitons, local fields, phonons or spin–orbit coupling", "program": "dft", "known_error": "We have no test on magnets, and in our tests on 54 other crystals with direct gaps over 1.2 eV, it missed the refractive index measured below the gap by 3% on average."}, "notes": ["In a magnet one shift for all transitions is crude, and those within an ion's own shell, which colour many such crystals, are missing.", "The onsets share the error of HSE06's gap. In our tests on eight chalcogenides of divalent manganese, HSE06 missed the measured gap by 0.3 eV on average, and was about 1 eV too narrow in the one oxide.", "The remaining notes are on the crystal's structure and ground state.", "r²SCAN can choose the wrong magnetic order, or give one to a crystal that really has none."], "caution": "Some of these results are doubtful; see the notes after them.", "values": {"refractive_index_at_long_wavelengths": 2.51, "electronic_permittivity": 6.31, "refractive_index_at_589_nm": 2.7, "birefringence_at_long_wavelengths": 0.011, "birefringence_at_589_nm": 0.009, "abbe_number": null, "onset_of_direct_absorption_at_1_per_μm_eV": 2.77, "onset_above_band_gap_eV": 0.08, "onset_of_direct_absorption_at_10_per_μm_eV": 3.22, "direct_absorption_at_589_nm_per_μm": 0, "efficiency_of_an_ideal_solar_cell_0.5_μm_thick_by_direct_absorption_percent": 7.6}, "structure": {"cell": {"a": 5.701, "c": 10.848}, "sites": [["Mn", "2a", 0, 0, 0], ["Ga", "2b", 0, 0, 0.5], ["Ga", "2c", 0, 0.5, 0.25], ["Se", "8g", 0.2346, 0.2466, 0.6335]], "relaxed_in": "r²SCAN", "starting_structure": "a measured one from the Crystallography Open Database"}, "measured": ["The measured optical gap is 2.5 eV, at 298 K, from a Tauc plot of absorption, on a single crystal, taken here to be of the form with space group I-4 (Millán and Morón, Journal of Applied Physics, 2001).", "A measured optical gap includes the effect of vibrations, which usually narrow it, by as much as 1 eV in the widest gaps. The exciton's binding lowers it too, and only some calculations include that. It can lie above a calculated one where the gap is indirect or forbidden, or where it is read from a Tauc plot, which depends on the kind of transition that is assumed."], "ground_state": {"method": "r²SCAN", "program": "dft", "energy_above_hull_meV_per_atom": 0, "magnetic_order": "antiferromagnetic"}, "notes_on_the_results": {"notes": ["Every transition is moved up by 0.62 eV, which makes the least direct gap 2.70 eV, as in HSE06. That is also its band gap, to within 0.02 eV.", "The transition across r²SCAN's least direct gap is allowed: its Kane energy 2|p|²/m is 1.8 eV, as a mean over polarisations (0.23 across c and 4.9 along c). Another strong transition lies only 0.10 eV higher, and isn't counted.", "Some polarisation reaches 1 per μm at 2.71 eV, and at 2.87 eV all of them do, a spread of 0.16 eV. By axis, it is first reached at 2.82 eV across c and 2.72 eV along c.", "Up to 10 eV, the mean ε₂, smoothed, has a peak of 8.9 at 6.4 eV.", "The mean index rises by 0.1911 from 656 to 486 nm, for an Abbe number of 8.9, which doesn't count, since the crystal absorbs at or near those wavelengths.", "Sunlight (AM1.5G) offers 4.0 mA/cm² above the band gap of 2.69 eV, of which a film 500 nm thick on a mirror, with no reflection at its front, absorbs 3.5. With only the radiative loss of a perfect absorber with that gap, a film's efficiency would be 7.6%.", "The order of its spins splits polarisations that the given structure makes alike, so the spread of the onsets is unsure, and the birefringence may owe something to that order.", "The remaining notes are on the crystal's structure and ground state.", "Without a U, the gap in r²SCAN of a compound with moments on an open d shell can be several times too narrow."]}, "run_times": {"this_property": ["HSE06 single point with band energies (14 atoms, 24 k-points, bands at 6 k-points, spin-polarised): 5.2 min on 16 vCPUs (AMD EPYC).", "r²SCAN single point with independent-particle optics, 2 runs (14 atoms, 128 k-points, spin-polarised): 70 s (1 k-point for the optics, 35 empty bands) and 21 min (75 empty bands) on 16 vCPUs (AMD EPYC).", "Together these used 7.3 vCPU-hours."]}}